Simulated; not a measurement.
{"formula": "TiV5Fe6", "space_group": "Cmmm", "property": "electric field gradients and quadrupole couplings", "method": {"name": "r²SCAN", "program": "dft", "known_error": "In our tests on 74 crystals, none a known magnet or with a U, 83 quadrupole couplings lay typically 10% from the measured ones, but small ones can be far off, and in four salts with nearly degenerate d orbitals Fe's Mössbauer splittings were mostly 1.6 to 3 times too large."}, "notes": ["The gradients are for atoms at rest. Vzz is the tensor's principal value of largest size. A coupling is the size of eQVzz/h, for the isotope's tabulated quadrupole moment Q (Stone, IAEA, INDC(NDS)-0833, 2021). A site's number counts its element's sites in the structure's order.", "The gradients are those of the magnetic state, whose order, uneven filling of the orbitals or slight distortion can give a site a gradient or an asymmetry that the structure's symmetry forbids. Where it makes a site's atoms differ, the largest is given. An NQR line leaves out the hyperfine field of that order, which would split it.", "The remaining notes are on the crystal's structure and ground state.", "r²SCAN puts the magnetic metals Cr, Fe and Co too low in energy beside many of their compounds, so one that has been made can seem unstable, most of all where that element is among its competing phases.", "r²SCAN can give a metal moments that are too large, or that the real one lacks, and can choose the wrong order."], "caution": "Some of these results are doubtful; see the notes after them.", "values": {"sites": {"Ti": {"Vzz_1e21_V_per_m2": 0.08, "asymmetry": 0.74, "isotope": "49Ti", "quadrupole_coupling_size_MHz": 0.493, "highest_NQR_line_MHz": 0.1}, "V1": {"Vzz_1e21_V_per_m2": -0.4, "asymmetry": 0.49, "Vzz_axis": "along c", "isotope": "51V", "quadrupole_coupling_size_MHz": 0.508, "highest_NQR_line_MHz": 0.106}, "V2": {"Vzz_1e21_V_per_m2": 0.18, "asymmetry": 0.19, "Vzz_axis": "along c", "isotope": "51V", "quadrupole_coupling_size_MHz": 0.223, "highest_NQR_line_MHz": 0.048}, "V3": {"Vzz_1e21_V_per_m2": 0.13, "asymmetry": 0.21, "Vzz_axis": "along c", "isotope": "51V", "quadrupole_coupling_size_MHz": 0.159, "highest_NQR_line_MHz": 0.034}, "Fe1": {"Vzz_1e21_V_per_m2": 0.53, "asymmetry": 0.35}, "Fe2": {"Vzz_1e21_V_per_m2": -0.28, "asymmetry": 0.27}}}, "structure": {"cell": {"a": 4.169, "b": 12.517, "c": 5.899}, "sites": [["Ti", "2a", 0, 0, 0], ["V", "2d", 0, 0, 0.5], ["V", "4i", 0, 0.3329, 0], ["V", "4j", 0, 0.3333, 0.5], ["Fe", "4l", 0, 0.5, 0.2556], ["Fe", "8n", 0, 0.1689, 0.2528]], "relaxed_in": "r²SCAN", "starting_structure": "a calculated one from the Alexandria database"}, "ground_state": {"method": "r²SCAN", "program": "dft", "energy_above_hull_meV_per_atom": 48, "magnetic_order": "ferrimagnetic"}, "notes_on_the_results": {"notes": ["At V1, a coarser mesh of k-points changes the gradient by 8%.", "At V2, a coarser mesh of k-points changes the gradient by 18%.", "At V3, a coarser mesh of k-points changes the gradient by 25%.", "By Löwdin's projections, V1's d orbitals hold 3.94 electrons, and dxy + dx²−y² − (dxz + dyz)/2 − dz² is −0.01, with z along the axis of Vzz; V2's d orbitals hold 3.94 electrons, and dxy + dx²−y² − (dxz + dyz)/2 − dz² is +0.01, with z along the axis of Vzz; V3's d orbitals hold 3.96 electrons, and dxy + dx²−y² − (dxz + dyz)/2 − dz² is 0.00, with z along the axis of Vzz. These counts move charge from anions to cations, so they compare only between sites with like neighbours, and to about 0.03 electron. A positive imbalance makes Vzz more positive, but uneven p orbitals, which aren't counted, often outweigh it.", "At Ti, Fe1 and Fe2, a coarser mesh of k-points may change the gradient by up to a quarter, or by 0.04 × 10²¹ V/m² where it is small."]}, "run_times": {"this_property": ["r²SCAN single point with electric field gradients, 2 runs (12 atoms, spin-polarised): 43 s (560 k-points) and 82 s (1,200 k-points) on 16 vCPUs (AMD EPYC).", "r²SCAN single point (12 atoms, 560 k-points, spin-polarised): 48 s on 16 vCPUs (AMD EPYC).", "Together these used 46 vCPU-minutes."]}}